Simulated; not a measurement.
{"formula": "Bi2Te7Cl8", "space_group": "P-1", "property": "effective masses", "method": {"name": "r²SCAN+rVV10 without spin–orbit coupling or phonons, as the bare bands' conductivity masses, averaged over each edge's carriers at 300 K", "program": "The DFT code and BoltzTraP2 26.3.1", "known_error": "In our tests against HSE06 with spin–orbit coupling, r²SCAN's mean masses were 8% off for the electrons of 12 semiconductors and 13% off for the holes of nine, which were mostly too light."}, "notes": ["A carrier's mass is the harmonic mean over directions.", "The distance to the next band is the least at one k-point, among the states within 0.1 eV of the edge.", "Spin–orbit coupling on its heavy atoms can change the masses markedly.", "Values are capped at 50 mₑ. A heavier mass is only rough, and the interpolation's noise can make it far too light.", "Coordinates of k are in the reciprocal axes of the conventional cell."], "caution": "The crystal's structure or ground state is in some doubt; see the notes after the results.", "values": {"electron_mass_mₑ": 1.1, "electron_masses_by_direction_mₑ": {"along a": 0.39, "at 5° from c": 31, "normal to the ac plane": "over 50"}, "electron_density_of_states_mass_mₑ": 2.7, "effective_density_of_conduction_states_at_300_K_per_cm3": 1.1e+20, "conduction_bottom_at": "zone-boundary point k = (0.5, 0, 0)", "distance_to_the_next_conduction_band_eV": 0.54, "hole_mass_mₑ": 0.89, "hole_masses_by_direction_mₑ": {"along a": 0.39, "at 4° from the normal to the ab plane": 1.8, "at 8° from b": 3.5}, "hole_density_of_states_mass_mₑ": 1.1, "effective_density_of_valence_states_at_300_K_per_cm3": 2.9e+19, "valence_top_at": "zone-boundary point k = (0.5, −0.5, 0)", "distance_to_the_next_valence_band_eV": 0.14}, "structure": {"cell": {"a": 5.465, "b": 13.225, "c": 14.913, "alpha": 102.71, "beta": 95.05, "gamma": 96.7}, "sites": [["Bi", "2i", 0.0849, 0.4078, 0.1108], ["Bi", "2i", 0.199, 0.7404, 0.2245], ["Te", "2i", 0.0587, 0.651, 0.5462], ["Te", "2i", 0.1688, 0.9616, 0.6512], ["Te", "2i", 0.1835, 0.0158, 0.9332], ["Te", "2i", 0.2266, 0.159, 0.4676], ["Te", "2i", 0.3589, 0.4911, 0.5723], ["Te", "2i", 0.4452, 0.8514, 0.9379], ["Te", "2i", 0.4695, 0.8112, 0.6691], ["Cl", "2i", -0.0005, 0.759, 0.8086], ["Cl", "2i", 0.096, 0.5483, 0.2801], ["Cl", "2i", 0.1572, 0.2638, 0.9602], ["Cl", "2i", 0.2064, 0.8506, 0.3911], ["Cl", "2i", 0.284, 0.5781, 0.0559], ["Cl", "2i", 0.3497, 0.9212, 0.1883], ["Cl", "2i", 0.351, 0.2764, 0.729], ["Cl", "2i", 0.465, 0.6001, 0.8291]], "relaxed_in": "r²SCAN+rVV10", "starting_structure": "a measured one from the Crystallography Open Database"}, "ground_state": {"method": "r²SCAN+rVV10", "program": "dft", "energy_above_hull_meV_per_atom": 0, "magnetic_order": "none"}, "notes_on_the_results": {"notes": ["The conduction band comes within 0.02 eV of its bottom at the zone-boundary point k = (0.5, −0.5, 0) too.", "Electrons, whose edge lies at the zone-boundary point k = (0.5, 0, 0): 0.39 mₑ along a, 31.2 at 5° from c and 370 normal to the ac plane, with a harmonic mean of 1.14. Their band comes within 0.02 eV of that edge at the zone-boundary point k = (0.5, −0.5, 0), where the gap counts as direct. Their density-of-states mass, with all bands and valleys, is 2.72 mₑ. At the edge's own wavevector, the next band lies 0.65 eV higher. Among the states within 0.1 eV of the edge, that vertical distance falls to about 0.54 eV.", "The remaining notes are on the crystal's structure and ground state.", "The ground state's band edges weren't searched for again with spin–orbit coupling, so its gap with that may be too wide.", "Spin–orbit coupling narrows the gap in r²SCAN+rVV10 little, if at all. In our tests on such compounds of Pb, Bi or Po, that gap was typically 20 to 30% narrower than HSE06's, which may itself be too wide."]}, "run_times": {"this_property": ["r²SCAN+rVV10 single point with band energies, 6 runs (34 atoms, 24 k-points): from 14 s (bands at 1 k-point) to 3.7 min (bands at 320 k-points) on 16 vCPUs, summing to 13 min.", "BoltzTraP2, band interpolation and Boltzmann transport (34 atoms, 5 bands, 432 irreducible k-points): 4 s on 4 vCPUs (Intel Xeon).", "Together these used 3.4 vCPU-hours."]}}